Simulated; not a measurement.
{"material": "amorphous C₄₆N₃₀Si₁₆B₈ at 2.898 g/cm³", "nominal_atomic_percent": {"B": 8.0, "C": 46.0, "N": 30.0, "Si": 16.0}, "how_its_cells_were_made": "Learned potentials (NEPs) cooled 6 melts of about 100 atoms (starting temperature 4300 to 4600 K) at 9.3 to 41 K/ps, at the stated density. Of several coolings of each, the amorphous one of lowest energy was annealed by the learned potential PET-MAD. The amorphous ones were 3 from NEP89. VASP, in r²SCAN+rVV10 without spin, then relaxed each glass's atoms at 0 K. Springs hindered gas molecules from forming while it was hot. The density is an input. So fast a quench leaves far more dangling bonds than a real film has, and the composition may really crystallise or unmix.", "caution": "Some of these results are doubtful; see the notes after them.", "cell": "Number 2 of 3. One cell's values scatter about the glass's.", "atoms_in_the_cell": {"B": 8, "C": 46, "N": 30, "Si": 16}, "structure": {"method": "A learned potential's quench, last relaxed in r²SCAN+rVV10 by our DFT code.", "cubic_cell_side_angstrom": 9.526, "positions_angstrom": {"B": [[3.09, 1.75, 8.88], [8.35, 7.38, 3.95], [5.75, 7.0, 5.33], [5.58, 8.2, 1.39], [4.62, 5.98, 1.92], [5.73, 1.08, 2.09], [3.54, 7.56, 7.9], [2.69, 6.49, 9.51]], "C": [[6.81, 8.06, 5.93], [9.48, 2.66, 1.16], [9.06, 1.27, 8.33], [5.7, 8.73, 8.46], [6.06, 1.58, 7.75], [5.09, 7.48, 8.1], [7.19, 3.63, 6.94], [8.87, 1.34, 1.27], [8.81, 0.65, 0.06], [5.89, 9.24, 6.22], [0.25, 3.28, 3.64], [0.6, 2.82, 6.86], [7.11, 2.23, 4.16], [4.39, 5.19, 8.28], [7.65, 7.73, 7.14], [8.77, 0.05, 4.87], [9.07, 0.75, 6.0], [8.69, 8.78, 9.17], [2.87, 0.19, 6.97], [0.35, 2.13, 4.4], [7.06, 4.21, 8.41], [5.37, 8.7, 3.56], [0.06, 2.54, 8.13], [6.56, 9.44, 4.02], [8.77, 0.42, 7.29], [4.57, 3.89, 8.62], [8.46, 0.86, 2.59], [6.7, 5.64, 8.21], [5.76, 0.22, 7.48], [7.74, 6.44, 7.77], [0.25, 1.96, 5.78], [9.37, 3.32, 9.33], [8.34, 4.26, 9.29], [5.89, 3.47, 9.29], [6.54, 1.89, 5.33], [5.44, 6.15, 8.34], [5.95, 0.98, 0.54], [8.34, 8.72, 7.77], [9.4, 0.72, 3.7], [5.93, 9.11, 0.23], [6.02, 1.97, 9.1], [7.64, 8.59, 4.7], [5.8, 0.64, 5.12], [7.04, 1.05, 3.09], [0.66, 3.17, 2.25], [6.52, 2.45, 6.67]], "N": [[2.8, 1.13, 3.43], [2.06, 3.52, 2.03], [7.93, 4.29, 5.93], [1.47, 8.76, 1.71], [4.8, 7.77, 4.33], [1.87, 8.18, 4.35], [4.54, 4.88, 2.92], [0.6, 6.07, 7.28], [8.34, 5.33, 0.64], [2.86, 7.88, 9.16], [3.99, 3.25, 5.16], [4.87, 2.29, 2.6], [3.12, 1.16, 6.09], [2.46, 0.62, 8.18], [1.66, 3.72, 6.57], [3.5, 5.91, 1.09], [3.63, 2.9, 8.22], [1.29, 5.99, 0.35], [8.45, 7.27, 2.53], [3.01, 1.32, 0.7], [3.18, 5.88, 8.01], [7.16, 4.57, 2.83], [2.68, 5.95, 5.26], [9.12, 6.47, 4.83], [3.1, 8.4, 6.71], [9.16, 7.7, 0.16], [5.43, 5.7, 5.51], [5.82, 6.78, 1.71], [1.27, 6.09, 2.76], [4.99, 9.14, 2.36]], "Si": [[2.02, 5.36, 6.84], [3.26, 7.7, 5.15], [8.02, 3.79, 4.14], [7.41, 6.04, 1.9], [1.24, 6.56, 4.32], [8.72, 5.8, 6.34], [4.05, 1.57, 4.57], [1.58, 9.47, 3.27], [9.34, 6.16, 8.86], [4.33, 4.86, 4.62], [3.12, 2.81, 6.56], [2.1, 5.16, 1.68], [0.52, 7.25, 1.64], [5.7, 3.79, 2.19], [2.35, 9.29, 0.3], [3.17, 2.18, 2.13]]}}, "density": {"method": "It's an input.", "g_per_cm3": 2.9}, "pressure": {"method": "The static pressure at that density, in r²SCAN+rVV10 by our DFT code.", "known_error": "It was within 1.5 GPa of VASP's in 19 films. It depends on the quench, and isn't a prediction of a deposited film's stress.", "gpa": 6.5}, "thermal_conductivity": {"method": "Calculated by the harmonic theory of Allen and Feldman, in r²SCAN+rVV10 without spin, by our plane-wave PAW DFT code. That relaxed the cell's atoms again at its volume, to 0.003 eV/Å, and found its force constants by perturbation theory, at 500 eV and the k-point (¼, ¼, ¼). They were interpolated to 4×4×4 wavevectors. The long-ranged forces of the Born charges are left out in this cell, where the filled and empty levels at that k-point, which may be a defect's, lie within 0.5 eV, and the levels there are smeared by 0.05 eV. A mode's diffusivity sums its couplings to the others by the heat flux, and we gave that sum's delta function a Gaussian's standard deviation of 2.3 meV, which is four spacings of the lower half of the modes. The modes have Bose–Einstein statistics, and the structure is frozen at every temperature. Anharmonicity, the long free paths of sound waves, any electrons' heat and a film's interfaces are left out.", "known_error": "It failed its check, and can read far too low. For 17 films of silicon nitride, silicon and carbon at room temperature, it gave a median 0.7 of the measured value, and 0.4 to 1.0 for eight in ten. It told them apart no better than one constant does. Hydrogenated silicon came out at a third of the measured value, and a bulk diamond-like carbon at under a tenth. Three carbon films read 0.8 to 1.5 at room temperature, and 0.4 to 0.9 at 100 K.", "cautions": ["Some of these results are doubtful; see the notes after them."], "at_300_k_w_per_m_k": 1.62, "along_x_y_and_z_at_300_k_w_per_m_k": [1.12, 1.74, 2.02], "by_temperature_w_per_m_k": {"100 K": 0.489, "150 K": 0.845, "200 K": 1.16, "250 K": 1.42, "300 K": 1.62, "400 K": 1.92, "500 K": 2.1, "600 K": 2.22}, "notes_on_the_results": {"cautions": ["In this cell, halving or doubling the Gaussian changes the value at 100 K by 22%."]}}, "notes_on_the_results": {"caution": ["Some or all of this glass's cells have partly unmixed, into domains about as wide as a cell. So the values can depend on the cell's size, and needn't be a uniform glass's."], "remarks": ["3 of the 6 melts ended with crystallites or stacked layers, and are left out."]}, "run_times": ["r²SCAN+rVV10 relaxation, perturbation theory and Allen–Feldman sums in our DFT code (100 atoms): 328 s on 16 vCPUs (AMD EPYC)."]}